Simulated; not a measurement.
{"formula": "BiCmTe3", "space_group": "R3m", "property": "relaxed structure and formation energy", "method": {"name": "r²SCAN+rVV10", "program": "dft", "known_error": "On compounds of Pa to Cm in our tests, with or without rVV10, it missed over 50 measured formation enthalpies by 0.07 to 0.08 eV per atom and 147 volumes by 2.2% on average."}, "notes": ["DFT took every step of the relaxation. No distortion of lower symmetry was looked for, except any that an order of spins or orbitals brings, so the crystal may be unstable against one.", "The values with spin–orbit coupling rest on a further run, with no atom moved and the spins started along c. All the others leave it out. With Pa to Cm we haven't tested the coupling's effect on the formation energy against measurement, and it can differ much between functionals and between programs.", "The hull is built from a list of measured and predicted phases of these elements, in the same method. Most of those were relaxed by a learned potential and then loosely by DFT, which in a few left the potential's cell as it was.", "In our tests the cohesive energies of Th to Cm missed by up to 1 eV per atom.", "Without spin–orbit coupling, which lowers free atoms of Tl, Pb, Bi and Po, the cohesive energy is too high.", "The density takes Cm's mass number as 247.", "A label such as Te1 counts that element's sites, in the structure's order.", "Our list of phases has no other structure of this formula, so none was compared.", "Nearly all the compounds of Cm from which the hull is built are copies of like elements' compounds, so a missing competing phase is likelier than usual.", "Curium has no stable isotope, so this crystal is radioactive.", "Without spin–orbit coupling, the gap in r²SCAN+rVV10 of a compound of Pb, Bi or Po can be far wider than the real one, as it is in PbTe and Bi₂Te₃.", "With spin–orbit coupling a gap in r²SCAN+rVV10 is usually too narrow, so it needn't be nearer the real one than the gap without.", "r²SCAN+rVV10 can choose the wrong magnetic order, or give one to a crystal that really has none."], "caution": "Some of these results are doubtful; see the notes after them.", "structure": {"cell": {"a": 4.405, "c": 31.555}, "sites": [["Bi", "3a", 0, 0, 0], ["Cm", "3a", 0, 0, 0.2025], ["Te", "3a", 0, 0, 0.3861], ["Te", "3a", 0, 0, 0.5984], ["Te", "3a", 0, 0, 0.8165]], "relaxed_in": "r²SCAN+rVV10", "before_relaxation": {"source": "a guess, made by putting other elements into another crystal's structure, with its cell estimated from like compounds, by learned potentials and a fit to DFT's volumes", "space_group": "R3m", "cell": {"a": 4.436, "c": 31.823}, "sites": [["Bi", "3a", 0, 0, 0], ["Cm", "3a", 0, 0, 0.2043], ["Te", "3a", 0, 0, 0.3852], ["Te", "3a", 0, 0, 0.5998], ["Te", "3a", 0, 0, 0.8198]]}}, "values": {"formation_energy_eV_per_atom": -0.873, "energy_above_hull_meV_per_atom": 42, "cohesive_energy_eV_per_atom": 3.71, "band_gap_eV": 1.15, "gap_is_direct": false, "least_direct_gap_eV": 1.18, "density_g_per_cm3": 7.88, "volume_Å3_per_atom": 35.35, "magnetic_order": "ferromagnetic", "kind_of_order_is_decided_in_this_method": false, "net_moment_μB_per_formula_unit": 7.0, "formation_energy_with_spin_orbit_eV_per_atom": -0.825, "band_gap_with_spin_orbit_eV": 0.0, "dimensions_of_bonding": 2, "is_polar": true, "nearest_neighbours_Å": {"Bi–Te": 3.04, "Cm–Te": 3.04}, "neighbours": {"Bi": "6 Te (3 at 3.04 and 3 at 3.33 Å) [BiTe₆ octahedron, angles 83 to 93°]", "Cm": "6 Te (3 at 3.04 and 3 at 3.22 Å) [CmTe₆ octahedron, angles 86 to 93°]", "Te1": "3 Bi at 3.04 Å", "Te2": "3 Cm at 3.22 Å and 3 Bi at 3.33 Å", "Te3": "3 Cm at 3.04 Å"}, "lowest_mixture_of_other_formulas": [{"formula": "Bi2Te3", "space_group": "R-3m", "share_of_atoms": 0.5, "formation_energy_eV_per_atom": -0.268, "structure_is_from": "the Materials Project"}, {"formula": "Cm2Te3", "space_group": "Pnma", "share_of_atoms": 0.5, "formation_energy_eV_per_atom": -1.562, "structure_is_by_analogy": true}], "energy_above_that_mixture_meV_per_atom": 42}, "notes_on_the_results": {"notes": ["Another state ties with parallel spins, which are shown by convention.", "Through its 6 Te, Bi shares edges with 6 Bi and 3 Cm, and corners with 3 Cm. Through its 6 Te, Cm shares edges with 3 Bi and 6 Cm, and corners with 3 Bi.", "The strongest bonds, judged by their lengths, form layers, and the shortest contact between those is Te–Te at 3.98 Å.", "The formation energy is relative to rhombohedral Bi, antiferromagnetic distorted double hcp Cm and trigonal Te.", "The relaxed crystal is itself among the listed phases, one built by analogy with a form of SmBiTe₃.", "The magnetic order is undecided, since the lowest states are too close to rank with confidence.", "The gap depends on the order: in r²SCAN+rVV10 and on the same k-points, another state, with opposed spins and no net moment, has a gap that is 0.08 eV wider.", "The band gap runs from the top of the valence bands at a point near k = (0.05, 0.01, 1.28) in the majority spin to the bottom of the conduction bands at the zone-boundary point k = (0, 0, 1.5) in the other. At their nearest, the two edges' k-points lie 0.10 Å⁻¹ apart. The least direct gap within one spin lies at the zone-boundary point k = (0, 0, 1.5). Here k is in the reciprocal axes of the conventional cell.", "With spin–orbit coupling any gap is at most 0.02 eV."]}, "run_times": {"relaxation_and_ground_state": ["r²SCAN+rVV10 single point, 6 runs (spin-polarised): from 10 s (5 atoms, 50 k-points, light settings) to 33 s (5 atoms, 50 k-points) on 4 vCPUs (AMD EPYC), summing to 1.8 min.", "r²SCAN+rVV10 single point (10 atoms, 64 k-points, spin-polarised, light settings): 28 s on 16 vCPUs (Intel Xeon).", "r²SCAN+rVV10 relaxation (5 atoms, 50 k-points, spin-polarised, 8 steps): 97 s on 4 vCPUs (AMD EPYC).", "r²SCAN+rVV10 relaxation, 2 runs (spin-polarised): 79 s (5 atoms, 338 k-points, 7 steps) and 2.3 min (10 atoms, 169 k-points, 4 steps) on 16 vCPUs.", "r²SCAN+rVV10 single point with band energies (5 atoms, 338 k-points, bands at 48 k-points, spin-polarised): 46 s on 16 vCPUs (Intel Xeon).", "r²SCAN+rVV10 single point with band energies, 5 runs (5 atoms, spin-polarised): from 22 s (49 k-points, bands at 13 k-points) to 53 s (338 k-points, bands at 31 k-points) on 4 vCPUs (AMD EPYC), summing to 3.7 min.", "r²SCAN+rVV10+SOC single point with band energies (5 atoms, 49 k-points, bands at 13 k-points): 52 s on 4 vCPUs (AMD EPYC).", "Together these used 1.8 vCPU-hours."]}}